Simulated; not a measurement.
{"formula": "C6H5CuOS", "space_group": "P2_12_12_1", "property": "effective masses", "method": {"name": "r²SCAN+rVV10 without spin–orbit coupling or phonons, as the bare bands' conductivity masses, averaged over each edge's carriers at 300 K", "program": "The DFT code and BoltzTraP2 26.3.1", "known_error": "In our tests against HSE06 with spin–orbit coupling, r²SCAN's mean masses were 8% off for the electrons of 12 semiconductors and 13% off for the holes of nine, which were mostly too light."}, "notes": ["The layers lie in the ab plane.", "A carrier's mass is the harmonic mean over directions.", "The distance to the next band is the least at one k-point, among the states within 0.1 eV of the edge.", "Values are capped at 50 mₑ. A heavier mass is only rough, and the interpolation's noise can make it far too light.", "The remaining notes are on the crystal's structure and ground state.", "r²SCAN+rVV10 puts Cu's and Ag's filled d levels too high, so such a compound's gap is typically 0.6 to 1.1 eV too narrow, and can close."], "caution": "The crystal's structure or ground state is in some doubt; see the notes after the results.", "values": {"electron_mass_mₑ": 1.2, "electron_masses_by_direction_mₑ": {"along b": 0.58, "along a": 1.3, "along c": "over 50"}, "electron_mass_within_layers_mₑ": 0.81, "electron_density_of_states_mass_mₑ": 1.7, "effective_density_of_conduction_states_at_300_K_per_cm3": 5.4e+19, "conduction_bottom_at": "Γ", "distance_to_the_next_conduction_band_eV": 0.0, "hole_mass_mₑ": 1.1, "hole_masses_by_direction_mₑ": {"along a": 0.46, "along b": 2.2, "along c": 24}, "hole_mass_within_layers_mₑ": 0.76, "hole_density_of_states_mass_mₑ": 1.7, "effective_density_of_valence_states_at_300_K_per_cm3": 5.7e+19, "valence_top_at": "Γ", "distance_to_the_next_valence_band_eV": 0.0}, "structure": {"cell": {"a": 3.946, "b": 5.084, "c": 28.262}, "sites": [["Cu", "4a", 0.204, -0.1086, 0.264], ["H", "4a", 0.0515, 0.1972, 0.955], ["H", "4a", 0.0774, 1.0635, 0.87], ["H", "4a", 0.0279, 0.2694, 0.3322], ["H", "4a", 0.0474, 0.1352, 0.4168], ["H", "4a", 0.0641, 0.2109, 0.5023], ["C", "4a", 0.0871, 0.8114, 0.0938], ["C", "4a", 0.1001, 0.8862, 0.141], ["C", "4a", 0.0594, 0.7388, 0.6195], ["C", "4a", 0.0735, 0.8122, 0.5723], ["C", "4a", 0.2498, -0.0378, 0.0597], ["C", "4a", 0.276, 0.1127, 0.154], ["O", "4a", 0.2712, 0.1082, 0.5124], ["S", "4a", 0.2114, 0.7721, 0.7136]], "relaxed_in": "r²SCAN+rVV10", "starting_structure": "a measured one from the Crystallography Open Database"}, "ground_state": {"method": "r²SCAN+rVV10", "program": "dft", "energy_above_hull_meV_per_atom": 207, "magnetic_order": "none"}, "notes_on_the_results": {"notes": ["Electrons, whose edge lies at Γ: 0.58 mₑ along b, 1.33 along a and 65 along c, with a harmonic mean of 1.20. Within the layers the mass runs from 0.58 mₑ along b to 1.33 along a, with a harmonic mean of 0.81. Their density-of-states mass, with all bands and valleys, is 1.67 mₑ. At the edge's own wavevector, the next band lies 0.01 eV higher. Among the states within 0.1 eV of the edge, that vertical distance falls to zero.", "The remaining notes are on the crystal's structure and ground state.", "The crystal's relaxation moved far from the starting structure."]}, "run_times": {"this_property": ["r²SCAN+rVV10 single point with band energies, 6 runs (56 atoms, 24 k-points): from 33 s (bands at 32 k-points) to 2.1 min (bands at 320 k-points) on 16 vCPUs (AMD EPYC), summing to 7.1 min.", "BoltzTraP2, band interpolation and Boltzmann transport (56 atoms, 4 bands, 259 irreducible k-points): 7 s on 4 vCPUs (AMD EPYC).", "Together these used 1.9 vCPU-hours."]}}